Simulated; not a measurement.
{"formula": "TbErCu2O4", "space_group": "P-3m1", "property": "effective masses", "method": {"name": "r²SCAN without spin–orbit coupling or phonons, as the bare bands' conductivity masses, averaged over each edge's carriers at 300 K", "program": "Our DFT code and BoltzTraP2 26.3.1"}, "notes": ["A carrier's mass is the harmonic mean over directions.", "The distance to the next band is the least at one k-point, among the states within 0.1 eV of the edge.", "Real 4f levels, which are left out, can lie within the gap, and then take the place of a band edge.", "The remaining notes are on the crystal's structure and ground state.", "Tb and Er are calculated as trivalent, with their 4f electrons held in the core, so those moments and levels are left out. Their PAW files are pslibrary's, regenerated with an added f projector that was set by agreement with VASP.", "r²SCAN binds monovalent Cu in oxides too weakly against divalent Cu and the metal, by about 0.1 eV for each Cu atom in our test against measurement. So it makes Cu₂O unstable against CuO and Cu, though the real one is stable. Tb's filled 4f level can really lie above the anions' bands, and narrow the gap greatly.", "r²SCAN puts Cu's and Ag's filled d levels too high, so such a compound's gap is typically 0.8 to 1.5 eV too narrow, and can close."], "caution": "Some of these results are doubtful; see the notes after them.", "structure": {"cell": {"a": 3.517, "c": 11.333}, "sites": [["Tb", "1a", 0, 0, 0], ["Er", "1b", 0, 0, 0.5], ["Cu", "2d", "1/3", "2/3", 0.2521], ["O", "2d", "1/3", "2/3", 0.0925], ["O", "2d", "1/3", "2/3", 0.4117]], "relaxed_in": "r²SCAN", "starting_structure": "a calculated one from the Open Quantum Materials Database"}, "values": {"electron_mass_mₑ": 0.78, "electron_masses_by_direction_mₑ": {"in the ab plane": 0.79, "along c": 0.77}, "electron_density_of_states_mass_mₑ": 1.9, "effective_density_of_conduction_states_at_300_K_per_cm3": 6.4e+19, "conduction_bottom_at": "Γ", "distance_to_the_next_conduction_band_eV": 0.51, "hole_mass_mₑ": 3.4, "hole_masses_by_direction_mₑ": {"in the ab plane": 2.6, "along c": 8.9}, "hole_density_of_states_mass_mₑ": 14, "effective_density_of_valence_states_at_300_K_per_cm3": 1.2e+21, "valence_top_at": "H", "distance_to_the_next_valence_band_eV": 0.0}, "ground_state": {"method": "r²SCAN", "program": "our DFT code", "energy_above_hull_meV_per_atom": 28, "magnetic_order_without_4f_moments": "none"}, "notes_on_the_results": {"notes": ["Two bands meet at the valence top, to within 5 meV.", "HSE06 puts the conduction bottom at M, so the electrons' masses may differ from these."], "on_the_method": {"known_error": "We have no test on bands as narrow as its holes', whose masses depend strongly on the functional, and whose real carriers often hop as small polarons."}}, "run_times": {"this_property": ["Our DFT code, r²SCAN single point with band energies, 2 runs (8 atoms, 98 k-points): 6 s (bands at 1 k-point) and 19 s (bands at 69 k-points) on 4 vCPUs (Intel Xeon).", "Our DFT code, r²SCAN single point with band energies, 4 runs (8 atoms, 98 k-points): from 7 s (bands at 256 k-points) to 13 s (bands at 291 k-points) on 16 vCPUs (Intel Xeon), summing to 40 s.", "BoltzTraP2, band interpolation and Boltzmann transport (8 atoms, 7 bands, 576 irreducible k-points): 11 s on 4 vCPUs (AMD EPYC).", "Together these used 13 vCPU-minutes."]}}